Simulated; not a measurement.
{"formula": "NbV3W4", "space_group": "P4/mmm", "property": "relaxed structure and formation energy", "method": {"name": "r²SCAN", "program": "our DFT code", "known_error": "On alloys and other crystals with few anions or none in our tests, it missed measured formation enthalpies by 0.05 eV per atom and volumes by 1.5% on average. Its competing phases and elements may have used any of our builds. Put on one zero, their energies agreed within 0.13 meV per atom in nine of ten, but about one magnetic run in fifty ended in another state."}, "notes": ["A learned potential took the relaxation's first steps, and DFT finished it. No distortion of lower symmetry was looked for, except any that an order of spins or orbitals brings, so the crystal may be unstable against one.", "The values with spin–orbit coupling rest on a further run, with no atom moved. All the others leave it out. In our tests on six compounds, our DFT code and VASP differed by 0.01 eV per atom on average in the coupling's effect on the formation energy.", "The hull is built from a list of measured and predicted phases of these elements, in the same method. Most of those were relaxed by a learned potential and then loosely by DFT, which in a few left the potential's cell as it was.", "In our tests the cohesive energies of 22 transition metals missed by 0.4 eV per atom on average, and a compound carries its elements' errors in proportion.", "The states at the Fermi level are averaged over about 0.1 eV.", "A label such as V1 counts that element's sites, in the structure's order.", "The formation energy is relative to bcc Nb, bcc V and bcc W.", "Our list of phases has no other structure of this formula, so none was compared."], "structure": {"cell": {"a": 4.394, "c": 6.227}, "sites": [["Nb", "1a", 0, 0, 0], ["V", "1b", 0, 0, 0.5], ["V", "1c", 0.5, 0.5, 0], ["V", "1d", 0.5, 0.5, 0.5], ["W", "4i", 0, 0.5, 0.2559]], "relaxed_in": "r²SCAN", "before_relaxation": {"source": "a calculated one from the Alexandria database", "space_group": "P4/mmm", "cell": {"a": 4.417, "c": 6.278}, "sites": [["Nb", "1a", 0, 0, 0], ["V", "1b", 0, 0, 0.5], ["V", "1c", 0.5, 0.5, 0], ["V", "1d", 0.5, 0.5, 0.5], ["W", "4i", 0, 0.5, 0.2564]]}}, "values": {"formation_energy_eV_per_atom": -0.036, "energy_above_hull_meV_per_atom": 56, "cohesive_energy_eV_per_atom": 6.58, "band_gap_eV": 0.0, "states_at_fermi_level_per_eV_per_atom": 0.77, "unenhanced_sommerfeld_coefficient_mJ_per_K2_per_mol_of_atoms": 1.83, "density_g_per_cm3": 13.55, "volume_Å3_per_atom": 15.03, "magnetic_order": "none", "formation_energy_with_spin_orbit_eV_per_atom": -0.025, "band_gap_with_spin_orbit_eV": 0.0, "states_at_fermi_level_with_spin_orbit_per_eV_per_atom": 0.77, "dimensions_of_bonding": 3, "is_polar": false, "nearest_neighbours_Å": {"V–W": 2.67, "Nb–W": 2.71}, "neighbours": {"Nb": "8 W at 2.71 Å and 6 V at 3.11 Å", "V1": "8 W at 2.67 Å, 4 V at 3.11 Å and 2 Nb at 3.11 Å", "V2": "8 W at 2.71 Å, 4 Nb at 3.11 Å and 2 V at 3.11 Å", "V3": "8 W at 2.67 Å and 6 V at 3.11 Å", "W": "6 V (4 at 2.67 and 2 at 2.71 Å), 2 Nb at 2.71 Å and 6 W (1 at 3.04, 4 at 3.11 and 1 at 3.19 Å)"}, "lowest_mixture_of_other_formulas": [{"formula": "VW2", "space_group": "I4/mmm", "share_of_atoms": 0.643, "formation_energy_eV_per_atom": -0.096, "structure_is_from": "OQMD"}, {"formula": "Nb2V3W", "space_group": "R-3m", "share_of_atoms": 0.321, "formation_energy_eV_per_atom": -0.089, "structure_is_from": "Alexandria"}, {"formula": "NbW", "space_group": "Fd-3m", "share_of_atoms": 0.036, "formation_energy_eV_per_atom": -0.058, "structure_is_from": "OQMD"}], "energy_above_that_mixture_meV_per_atom": 56}, "notes_on_the_results": {"notes": ["No lower state came from starting with parallel or opposed spins."]}, "run_times": {"relaxation_and_ground_state": ["The learned potential PET-OMat, first guess at the structure, which DFT may not use (8 atoms): 8 s on 4 vCPUs (Intel Xeon).", "Our DFT code, r²SCAN single point, 9 runs (8 atoms): from 6 s (72 k-points, spin-polarised) to 11 s (256 k-points, spin-polarised, light settings) on 4 vCPUs, summing to 80 s.", "Our DFT code, r²SCAN single point, 2 runs (16 atoms, 128 k-points, spin-polarised, light settings): 11 to 12 s each on 16 vCPUs (AMD EPYC).", "Our DFT code, r²SCAN relaxation (8 atoms, 294 k-points, 4 steps): 11 s on 4 vCPUs (Intel Xeon).", "Our DFT code, r²SCAN relaxation (8 atoms, 720 k-points, 4 steps): 7 s on 16 vCPUs (AMD EPYC).", "Our DFT code, r²SCAN single point with band energies (8 atoms, 392 k-points, bands at 186 k-points): 13 s on 4 vCPUs (AMD EPYC).", "Our DFT code, r²SCAN single point with density of states (8 atoms, 245 k-points, 1,960-point k-mesh for the density of states): 13 s on 4 vCPUs (AMD EPYC).", "Our DFT code, r²SCAN+SOC single point with density of states (8 atoms, 245 k-points, 1,960-point k-mesh for the density of states): 19 s on 16 vCPUs (AMD EPYC).", "Together these used 21 vCPU-minutes."]}}